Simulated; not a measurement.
{"formula": "NH6AsO4", "space_group": "I-42d", "property": "the electronic and static permittivities, Born charges and optical vibrations at Γ", "method": {"name": "the dielectric response, starting from the crystal as relaxed in PBE", "program": "our DFT code", "run_in": "PBE", "as_run": ["Our DFT code calculated the response to a field and the vibrations at Γ by perturbation theory in PBE, for the relaxed crystal."], "by_quantity": ["birefringence: PBE, of the electrons alone, at long wavelengths; in size", "refractive index: PBE, of the electrons alone, at long wavelengths"], "in_general": "Perturbation theory gives the electronic permittivity and, except in most magnets, the Born charges. Where it can't take the ground state's functional, another stands in. Harmonic vibrations give the ions' part. Against measurements, r²SCAN's electronic permittivity was typically 5% off (HSE06's 2%), at worst 31% high or 66% low, and the top frequency 3%. Across 120 crystals, r²SCAN's static permittivity was typically 4% off below 20, and 21% above. Our DFT code gives the electrons' response and force constants. A repeat uses VASP. Our own scripts take slopes where runs give only forces or Berry phases, impose symmetry and sum rules, find the modes, and apply Gonze and Lee's formulas.", "caveats": ["In the real crystal, the H of each of the shortest hydrogen bonds lies in one of two places at random. Here it lies midway between them."]}, "notes": ["Our DFT code calculated the response to a field and the vibrations at Γ by perturbation theory in PBE, for the relaxed crystal."], "caution": "Some of these results are doubtful; see the notes after them.", "structure": {"cell": {"a": 7.555, "c": 8.425}, "sites": [["N", "4a", 0, 0, 0], ["H", "8d", 0.3435, 0.25, 0.125], ["H", "16e", 0.0198, 0.6121, 0.3198], ["As", "4b", 0, 0, 0.5], ["O", "16e", 0.0903, 0.6651, 0.8638]], "relaxed_in": "PBE", "starting_structure": "a calculated one from the Materials Project"}, "values": {"electronic_permittivity": 2.51, "static_permittivity": null, "refractive_index": 1.585, "birefringence": 0.092, "lowest_optical_vibration_at_Γ_in_cm⁻¹": -652, "highest_vibration_at_Γ_without_the_longitudinal_shift_in_cm⁻¹": 3134, "highest_vibration_at_Γ_with_the_longitudinal_shift_in_cm⁻¹": 3188}, "notes_on_the_results": {"notes": ["Electronic permittivity ε∞, with the ions held: 2.61 in the plane of a and b and 2.32 along c, with a mean of 2.51. Well below the gap and above the vibrations, the mean gives a refractive index of 1.585, and the birefringence is 0.092, with the lower index for a field along c.", "Born charges in e, as means over directions: N −0.77, H1 +1.07 (principal values +0.15, +0.15 and +2.91), H2 +0.54 (principal values +0.20, +0.25 and +1.16), As +3.06, O −1.65 (principal values −2.61, −1.51 and −0.81).", "The static permittivity is too unsure to count as a result. A vibration at Γ is imaginary, at 652i cm⁻¹, so in PBE the crystal would distort, unless zero-point motion or heat holds it. The ions' response holds only at a minimum. Moving the atoms along the vibration at 652i cm⁻¹ would lower the space group to Fdd2. From the electrons and the real vibrations alone, the static permittivity would be 8.73 in the plane of a and b and 5.55 along c, with a mean of 7.67.", "Optical vibrations at Γ, without the longitudinal shift, run from 652i to 3134 cm⁻¹, and number 69. Other imaginary ones lie at 641i cm⁻¹. The lowest one's kinetic energy is 70% H, 15% O and 13% As, and the highest one's 91% H. With the field that a long polar wave brings, the highest frequency in any direction is 3188 cm⁻¹.", "By site, the lowest vibration's kinetic energy is 70% H1, 15% O and 13% As."], "on_the_method": {"caveats": ["The static permittivity is too unsure to count as a result. A vibration at Γ is imaginary, at 652i cm⁻¹, so in PBE the crystal would distort, unless zero-point motion or heat holds it.", "Other imaginary ones lie at 641i cm⁻¹."]}}, "run_times": {"this_calculation": ["Our DFT code, PBE DFPT Γ-point phonons, permittivity and Born charges with their ground state (24 atoms, 45 k-points, 96-point k-mesh for the field's response in a reduced basis): 1.9 min on 16 vCPUs (AMD EPYC)."]}}